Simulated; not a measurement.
{"formula": "Sr3IrAg", "space_group": "C2/m", "property": "orbital make-up of the electronic states", "method": {"name": "r²SCAN, with Löwdin's projections of the states", "program": "our DFT code", "known_error": "In our tests on 61 crystals, our DFT code and VASP agreed within 0.05 eV on a centre and 1 point on a share nine times in ten, but another choice of orbitals often changes a share by 10 to 60% of itself, and typically moves a centre by 0.1 eV, or by 0.3 for an early metal's d and 0.7 for a metal's p."}, "notes": ["Our DFT code projects the states on free atoms' orbitals, made orthogonal by Löwdin's method, and our own script averages over energy, so counts and shares are approximate.", "A shell's centre is the mean energy of the middle 80% of its filled states, over all its element's atoms, and its marks are the means around their 10% and 90% points. Its count includes its share of the bonds, so a formally empty shell has one too.", "Energies are from the Fermi level, and states are counted down to −12 eV. A shell may have gaps between its marks, so its centre is a mean and needn't be a level. Weight in a distant band can pull a mark far out, and the centre too.", "Densities of states are of both spins, and are converged to about 5%, except beside narrow peaks and in dips. Those at the Fermi level are averaged over about 0.1 eV, so beside a steep edge they take in its tail.", "The rest of the states lies in shells that aren't named, such as most elements' outer s, or in no orbital, as between the atoms. Most metals' empty p shells aren't projected on, so their neighbours' counts and shares take in part of that weight.", "The empty d shell of Sr is projected on for the shares, and not for the counts.", "The d shell of Sr is wide enough to take in part of the neighbours' states, so its weight at the Fermi level can be too high.", "These states are calculated without spin–orbit coupling, which would split Ir 5d.", "The remaining notes are on the crystal's structure and ground state.", "r²SCAN can give a metal moments that are too large, or that the real one lacks, and can choose the wrong order."], "caution": "The crystal's structure or ground state is in some doubt; see the notes after the results.", "structure": {"cell": {"a": 17.296, "b": 4.481, "c": 8.974, "beta": 90.53}, "sites": [["Sr", "4i", 0.067, 0, 0.1895], ["Sr", "4i", 0.2335, 0, 0.8046], ["Sr", "4i", 0.3963, 0, 0.4358], ["Ir", "4i", 0.2289, 0, 0.4638], ["Ag", "4i", 0.4221, 0, 0.0713]], "relaxed_in": "r²SCAN", "starting_structure": "a calculated one from the Alexandria database"}, "values": {"filled_shells": {"Ir 5d": {"electrons_per_atom": 8.4, "centre_eV": -2.68, "lower_mark_eV": -4.6, "upper_mark_eV": -0.9}, "Ag 4d": {"electrons_per_atom": 9.9, "centre_eV": -4.87, "lower_mark_eV": -5.2, "upper_mark_eV": -4.6}}, "states_at_the_fermi_level_per_eV_per_atom": 0.54, "mean_states_per_eV_per_atom_in_ranges_from_the_fermi_level": {"−1.5 to 0 eV": 0.59, "−0.3 to 0 eV": 0.69, "0 to 0.3 eV": 0.71, "0 to 1.5 eV": 0.89}, "shares_at_the_fermi_level_percent": {"Sr 4d": 56, "Ir 5d": 14, "Ag 4d": 1, "the rest": 30}, "states_at_the_fermi_level_per_eV_per_atom_of_its_element": {"Sr 4d": 0.5, "Ir 5d": 0.37, "Ag 4d": 0.016}}, "ground_state": {"method": "r²SCAN", "program": "our DFT code", "energy_above_hull_meV_per_atom": 57, "magnetic_order": "ferromagnetic", "kind_of_order_is_decided_in_this_method": false}, "notes_on_the_results": {"notes": ["Within 1.5 eV of the Fermi level the density of states, per eV and atom and averaged over about 0.1 eV, is highest (1.09) at the upper end of that range. Within 1.5 eV of the Fermi level it is lowest (0.48) at −0.55 eV.", "The remaining notes are on the crystal's structure and ground state.", "The magnetic order is undecided, since the lowest states are too close to rank with confidence."]}, "run_times": {"this_property": ["Our DFT code, r²SCAN single point with density of states, 4 runs (10 atoms, 1,800-point k-mesh for the density of states, spin-polarised): from 3.9 min (256 k-points) to 6.6 min (864 k-points) on 16 vCPUs (AMD EPYC), summing to 21 min.", "Of these, the runs added for the analysis of the shells (methods run: r²SCAN) used 2.9 vCPU-hours.", "Of these, the runs added for the analysis of the Fermi level (methods run: r²SCAN) used 2.6 vCPU-hours.", "A calculation may also rest on runs that weren't added for it."]}}